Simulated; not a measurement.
{"formula": "Ca2Ir3PdGe4", "space_group": "P-4m2", "property": "electric field gradients and quadrupole couplings", "method": {"name": "r²SCAN", "program": "our DFT code", "known_error": "These runs use's own PAW data, which differ from the ground state's."}, "notes": ["The gradients are for atoms at rest. Vzz is the tensor's principal value of largest size. A coupling is the size of eQVzz/h, for the isotope's tabulated quadrupole moment Q (Stone, IAEA, INDC(NDS)-0833, 2021). A site's number counts its element's sites in the structure's order.", "Spin–orbit coupling is left out, which can move the gradients at and beside Ir. In our tests it moved some heavy elements' by next to nothing, and Bi's in Bi₂Se₃ by over half."], "caution": "Some of these results are doubtful; see the notes after them.", "values": {"sites": {"Ca": {"Vzz_1e21_V_per_m2": 1.39, "asymmetry": 0.31, "isotope": "43Ca", "quadrupole_coupling_size_MHz": 1.37, "highest_NQR_line_MHz": 0.292}, "Ir1": {"Vzz_1e21_V_per_m2": 2.68, "asymmetry": 0.0, "Vzz_axis": "along c", "isotope": "191Ir", "quadrupole_coupling_size_MHz": 52.8, "highest_NQR_line_MHz": 26.4}, "Ir2": {"Vzz_1e21_V_per_m2": -8.72, "asymmetry": 0.16, "Vzz_axis": "along c (towards a neighbouring Ge)", "isotope": "191Ir", "quadrupole_coupling_size_MHz": 172, "highest_NQR_line_MHz": 86.4}, "Pd": {"Vzz_1e21_V_per_m2": 5.89, "asymmetry": 0.0, "isotope": "105Pd", "quadrupole_coupling_size_MHz": 93.9, "highest_NQR_line_MHz": 28.2}, "Ge1": {"Vzz_1e21_V_per_m2": -4.97, "asymmetry": 0.0, "isotope": "73Ge", "quadrupole_coupling_size_MHz": 23.6, "highest_NQR_line_MHz": 3.93}, "Ge2": {"Vzz_1e21_V_per_m2": -5.74, "asymmetry": 0.0, "isotope": "73Ge", "quadrupole_coupling_size_MHz": 27.2, "highest_NQR_line_MHz": 4.53}, "Ge3": {"Vzz_1e21_V_per_m2": -6.64, "asymmetry": 0.92, "isotope": "73Ge", "quadrupole_coupling_size_MHz": 31.5, "highest_NQR_line_MHz": 4.87}}}, "structure": {"cell": {"a": 4.223, "c": 10.175}, "sites": [["Ca", "2g", 0, 0.5, 0.2548], ["Ir", "1a", 0, 0, 0], ["Ir", "2g", 0, 0.5, 0.6282], ["Pd", "1b", 0.5, 0.5, 0], ["Ge", "1c", 0.5, 0.5, 0.5], ["Ge", "1d", 0, 0, 0.5], ["Ge", "2g", 0, 0.5, 0.8675]], "relaxed_in": "r²SCAN", "starting_structure": "a calculated one from the Alexandria database"}, "ground_state": {"method": "r²SCAN", "program": "our DFT code", "energy_above_hull_meV_per_atom": 51, "magnetic_order": "none"}, "notes_on_the_results": {"notes": ["By Löwdin's projections in our DFT code, Ir1's d orbitals hold 8.13 electrons, and dxy + dx²−y² − (dxz + dyz)/2 − dz² is −0.17, with z along the axis of Vzz; Ir2's d orbitals hold 8.17 electrons, and dxy + dx²−y² − (dxz + dyz)/2 − dz² is 0.00, with z along the axis of Vzz. These counts move charge from anions to cations, so they compare only between sites with like neighbours, and to about 0.03 electron. A positive imbalance makes Vzz more positive, but uneven p orbitals, which aren't counted, often outweigh it.", "The gradient at Pd is what is left of large parts that cancel. In our repeats of gradients over 0.3 × 10²¹ V/m² that passed our other checks, our DFT code's and VASP's sizes differed by over a quarter at 3 of 36 sites of Pd.", "The gradient at Ir1 and Ir2 is less sure than the known error says.", "At Ca, Pd, Ge1, Ge2 and Ge3, a coarser mesh of k-points may change the gradient by up to a quarter, or by 0.04 × 10²¹ V/m² where it is small.", "Where the asymmetry is near 1, Vzz's sign and axis say little."]}, "run_times": {"this_property": ["Our DFT code, r²SCAN single point with electric field gradients (10 atoms, 2,250 k-points): 4.5 min on 4 vCPUs (Intel Xeon).", "Our DFT code, r²SCAN single point with electric field gradients on a coarser k-mesh as a check (10 atoms, 1,024 k-points): 50 s on 4 vCPUs (Intel Xeon).", "Our DFT code, r²SCAN single point (10 atoms, 486 k-points): 48 s on 4 vCPUs (AMD EPYC).", "Together these used 24 vCPU-minutes."]}}